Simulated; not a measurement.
{"formula": "MnB2", "space_group": "P6/mmm", "property": "sound speeds, the Debye temperature, and rough estimates of the thermal conductivity", "method": {"name": "Christoffel's equation for sound, starting from the crystal as relaxed in optB88-vdW", "program": "VASP 6.6.1", "run_in": "optB88-vdW", "by_quantity": ["Debye temperature, longitudinal speed of sound, transverse speed of sound: optB88-vdW, from the elastic constants"], "in_general": "The elastic constants, from strained cells in the ground state's own method, give the speeds and the Debye temperature. Cahill's model gives the conductivity of a glass, and Slack's formula a rough one for the crystal, with no scattering calculated and the anharmonicity guessed from Poisson's ratio. In our test on 51 measured crystals, with r²SCAN's elastic constants, Slack's was typically off by a factor of 2.6, either way. The ground state's own program gives the stresses. Our own scripts fit the elastic constants to them, and apply the published formulas."}, "values": {"longitudinal_sound_speed_of_a_polycrystal_in_km/s": 8.89, "shear_sound_speed_of_a_polycrystal_in_km/s": 5.33, "Debye_mean_of_the_sound_speeds_in_km/s": 5.81, "highest_sound_speed_in_any_direction_in_km/s": 10.0, "lowest_sound_speed_in_any_direction_in_km/s": 4.68, "acoustic_impedance_of_a_polycrystal_in_MRayl": 48.8, "Debye_temperature_from_the_elastic_constants_in_K": 875, "least_lattice_thermal_conductivity_at_300_K_by_Cahill's_model_in_W/(m_K)": 1.8, "lattice_thermal_conductivity_at_300_K_by_Slack's_formula_in_W/(m_K)": null}, "structure": {"cell": {"a": 2.991, "c": 2.993}, "sites": [["Mn", "1a", 0, 0, 0], ["B", "2d", "1/3", "2/3", 0.5]], "relaxed_in": "optB88-vdW", "starting_structure": "a measured one from the Crystallography Open Database"}, "notes_on_the_results": {"notes": ["Sound, from the elastic constants by VASP's optB88-vdW: in a polycrystal 8.89 km/s lengthwise and 5.33 in shear, from a bulk modulus of 226 GPa, a shear modulus of 156 GPa and a density of 5.48 g/cm³. Its acoustic impedance is 48.8 MRayl.", "The three waves' speeds in km/s are 10.00, 6.29 and 4.68 along a; 7.56, 4.68 and 4.68 along c. Over all directions they range from 4.68 to 10.00.", "Debye temperature: 875 K, from a mean speed of 5.81 km/s, which is over the single crystal's directions and weights the slowest waves most.", "Cahill's model gives 1.80 W/(m K) at 300 K for the conductivity that its lattice would have as a glass, which is roughly the least that it could have.", "In optB88-vdW it is a metal, whose electrons carry and scatter heat, so Slack's estimate is left out."]}, "run_times": {"this_calculation": ["The learned potential PET-OMat, finite-difference Hessian to precondition DFT's relaxation, 5 runs (6 atoms): 1 to 9 s each on 4 vCPUs (AMD EPYC), summing to 21 s.", "VASP, optB88-vdW relaxation in a fixed cell for the elastic constants, 5 runs (6 atoms, 6,348 k-points, spin-polarised): from 2.1 min (1 step) to 29 min (3 steps) on 16 vCPUs, summing to 57 min.", "Together these used 15 vCPU-hours."]}}